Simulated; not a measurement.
{"formula": "LaCo5", "space_group": "Imma", "property": "plasma frequency and Fermi velocity", "method": {"name": "r²SCAN", "program": "The DFT code and BoltzTraP2 26.3.1", "known_error": "In our tests on 28 metals, its plasma frequencies missed the measured ones by 13% in the median and were mostly too high, most of all in the magnets Fe and FeSn, at 1.7 and 2.6 times the measured."}, "notes": ["BoltzTraP2 interpolated the bands from 1408 irreducible k-points. The sums over the Fermi surface are at 300 K, without spin–orbit coupling. The plasma frequency is Drude's, unscreened. All electrons are taken to have one mean free path λ, which isn't calculated. Correlations that make electrons heavier are left out.", "These are the figures of the magnetic order that is given, and can change much with that order.", "The remaining notes are on the crystal's structure and ground state.", "r²SCAN puts the magnetic metals Cr, Fe and Co too low in energy beside many of their compounds, so one that has been made can seem unstable, most of all where that element is among its competing phases.", "r²SCAN can give a metal moments that are too large, or that the real one lacks, and can choose the wrong order."], "values": {"plasma_frequency_eV": 3.35, "rms_fermi_velocity_1e5_m_per_s": 2.92, "resistivity_times_mean_free_path_1e-16_ohm_m2": 17.2, "lowest_plasma_frequency_eV": 3.1, "highest_plasma_frequency_eV": 3.66, "resistivity_times_mean_free_path_along_best_axis_1e-16_ohm_m2": 16.1, "resistivity_times_mean_free_path_along_worst_axis_1e-16_ohm_m2": 19.1, "spin_polarisation_of_current_percent": 58}, "structure": {"cell": {"a": 7.782, "b": 8.913, "c": 5.07}, "sites": [["La", "4e", 0, 0.25, 0.7221], ["Co", "4c", 0.25, 0.25, 0.25], ["Co", "8f", 0.2561, 0, 0], ["Co", "8h", 0, 0.0885, 0.2051]], "relaxed_in": "r²SCAN", "starting_structure": "a calculated one from the Materials Project"}, "ground_state": {"method": "r²SCAN", "program": "dft", "energy_above_hull_meV_per_atom": 65, "magnetic_order": "ferromagnetic"}, "notes_on_the_results": {"notes": ["The plasma frequency is 3.66 eV along a, 3.27 along b and 3.10 along c, with a root mean square of 3.35.", "The resistivity times λ is 16.1 × 10⁻¹⁶ Ω m² along b, 16.7 along a and 19.1 along c, with a harmonic mean of 17.2.", "The mean plasma frequency is 2.97 eV for the majority spin and 1.54 eV for the minority spin, which add in squares. In these sums the two spins have 0.14 and 0.60 states per eV and atom, with root-mean-square velocities of 5.95 and 1.50 × 10⁵ m/s. With one relaxation time, the current's spin polarisation is 58%, in favour of the majority spin.", "The remaining notes are on the crystal's structure and ground state.", "The crystal's relaxation began in space group Imm2 with 12 atoms in the primitive cell, and ended within 0.03 Å of the higher symmetry of space group Imma."]}, "run_times": {"this_property": ["r²SCAN single point with band energies, 11 runs (12 atoms, 576 k-points, spin-polarised): from 54 s (bands at 89 k-points) to 2.1 min (bands at 352 k-points) on 16 vCPUs (AMD EPYC), summing to 16 min.", "BoltzTraP2, band interpolation and Boltzmann transport, 4 runs (12 atoms): from 13 s (20 bands, 89 irreducible k-points) to 19 s (20 bands, 1,408 irreducible k-points) on 4 vCPUs, summing to 58 s.", "Together these used 4.3 vCPU-hours."]}}